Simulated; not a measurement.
{"formula": "CuTi2S4", "space_group": "R-3m", "property": "Bader charges", "method": {"name": "r²SCAN, with Bader's analysis of the density", "program": "our DFT code", "known_error": "In our tests on over 100 crystals, our DFT code's and VASP's mean charges of an element differed by 0.01 e in the median, and by about 0.3 e at most, in perchlorates, where our DFT code's match a calculation with all the electrons."}, "notes": ["Sites are numbered by element in the order of the structure's list, and are given only where an element's atoms differ by 0.05 e or more.", "A Bader charge is not an oxidation state: in a salt it's usually smaller, and in an alloy it also counts how the atoms share the space.", "Our own script averages the atoms' charges, and gives any maximum of the density on a bond between two like atoms of a non-metal or metalloid to those atoms.", "Electrons between the atoms, as in an electride, count as an atom's unless the density has a maximum there.", "The remaining notes are on the crystal's structure and ground state.", "A real form can lie above another if it is made at high pressure or temperature. DFT can also misrank two forms, as r²SCAN puts rutile above anatase, and hcp Co above bcc.", "Without a U, r²SCAN can turn an insulating sulfide or selenide with moments into a metal, as r²SCAN did GaV₄S₈ in our tests, though most such metals had no gap in HSE06 either.", "r²SCAN can give a metal moments that are too large, or that the real one lacks, and can choose the wrong order."], "caution": "The crystal's structure or ground state is in some doubt; see the notes after the results.", "values": {"mean_charges_e": {"Cu": 0.58, "Ti": 1.78, "S": -1.04}, "charges_of_unlike_sites_e": {"Cu1": 0.62, "Cu2": 0.53, "Ti1": 1.74, "Ti2": 1.84, "Ti3": 1.78}, "mean_basin_volumes_Å3": {"Cu": 12.8, "Ti": 9.2, "S": 23.0}}, "structure": {"cell": {"a": 7.022, "c": 34.694}, "sites": [["Cu", "6c", 0, 0, 0.1465], ["Cu", "6c", 0, 0, 0.3127], ["Ti", "3a", 0, 0, 0], ["Ti", "3b", 0, 0, 0.5], ["Ti", "18h", 0.1662, 0.8338, 0.2511], ["S", "6c", 0, 0, 0.2115], ["S", "6c", 0, 0, 0.3767], ["S", "18h", 0.1593, 0.8407, 0.5422], ["S", "18h", 0.1603, 0.8397, 0.9563]], "relaxed_in": "r²SCAN", "starting_structure": "a measured one from the Crystallography Open Database"}, "ground_state": {"method": "r²SCAN", "program": "our DFT code", "energy_above_hull_meV_per_atom": 22, "magnetic_order": "ferromagnetic", "kind_of_order_is_decided_in_this_method": false}, "notes_on_the_results": {"notes": ["The remaining notes are on the crystal's structure and ground state.", "The crystal lies 22 meV per atom above another structure of this formula, a measured one (COD 4311684) in space group Fd-3m.", "The magnetic order is undecided, since the lowest states are too close to rank with confidence."]}, "run_times": {"this_property": ["Our DFT code, r²SCAN single point with Bader charges (28 atoms, 196 k-points, spin-polarised): 1.7 min on 16 vCPUs (AMD EPYC)."]}}